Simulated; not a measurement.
{"material": "amorphous SiO₂/largely crystalline HfO₂ with an oxide layer of 75% Sm and 25% P", "family": "dipole layers between amorphous silica and largely crystalline hafnia", "design": {"dopant": "Sm", "codopant": "P", "share": 25}, "added_cations_1e14_per_cm2": {"P": 1.81, "Sm": 5.44}, "method": "Learned potentials made this structure. NEP89 quenched the two films, and PET-MAD relaxed them, and then, with every mass set to 25 u, melted the middle of the stack at 5000 K, held it at 3200 K for 4.5 ps, cooled it to 1400 K in 9 ps and then to 100 K, and relaxed it. r²SCAN in our DFT code at 500 eV (PAW, Γ point, dipole correction) then relaxed it for up to 12 steps, towards 0.12 eV/Å. Atoms tagged 0 stayed where the potentials put them, and those tagged 2 moved as one body. The undoped stacks' and crystalline oxides' values were calculated beforehand in our DFT code, with the same PAW files. A threshold shift is the vacuum step of a blank, which is the same stack with a layer of HfO₂, less this stack's. The learned potential is poor for open 4f shells, so it melted Y in place of Sm, and only the DFT relaxation tells the two apart. There Sm is trivalent, with its 4f electrons held in the core, so their levels are left out of the gap. In trials with P alone, no chain of bonds joined the silica to the hafnia in 3 of 16 cells. The shift of such a cell is that of two separate faces with the oxide between them, and not of a bonded gate stack.", "check_against_measurements": "This method missed its check: for six elements, differences between mean shifts were 0.32 V off, where 0.25 was allowed and predicting no change gives 0.44. That supports a large change's direction, and not its size. The other quantities are unchecked. No measured shift was compared for P. No measured shift was compared for Sm.", "limits": "There is no silicon channel, gate metal or fixed charge, and the layer was put at the interface by hand. The potentials have no explicit long-range electrostatics. PET-MAD's energies favour large dipoles more than r²SCAN's do, so it probably exaggerates differences between layers. The slab's free faces can set its gap. The melt's height is fixed by an assumed volume for each oxide, which the added thickness mostly repeats.", "note": "This is one small glass. Its step scatters from glass to glass by 0.6 to 1.2 V, depending on the layer, so only the mean of many is a prediction. A state's shares are as our DFT code divides it among the atoms, and another division would give other shares.", "caution": "Some of these results are doubtful; see the notes after them.", "zero_of_the_shifts": "The blank only adds HfO₂ to HfO₂, which should shift nothing, yet its vacuum step lies 0.26 ± 0.05 V from that of the stack with no layer, for an unknown cause. So the zero of these shifts is unsure by about that much, and those from the blank were mostly more negative than the measured ones.", "threshold_shift_of_all_cells_V": {"mean": -0.531, "standard_error": 0.08, "cells": 126, "mean_from_the_stack_with_no_layer": -0.278}, "r2SCAN": {"vacuum_step_hafnia_less_silica_eV": -1.618, "slab_gap_eV": 3.968, "highest_filled_state_shares": {"O": 0.94, "Si": 0.0, "Hf": 0.03, "Sm": 0.03, "P": 0.0}, "lowest_empty_state_shares": {"O": 0.4, "Si": 0.0, "Hf": 0.6, "Sm": 0.0, "P": 0.0}, "threshold_shift_V": -0.042, "largest_force_left_eV_per_angstrom": 0.063, "dopants": {"P": {"effective_coordination_number": 3.95, "oxygen_bond_angstrom": 1.53, "share_of_its_oxygens_on_Si": 0.25, "share_of_its_oxygens_on_Hf": 0.38}, "Sm": {"effective_coordination_number": 5.96, "oxygen_bond_angstrom": 2.334, "share_of_its_oxygens_on_Si": 0.16, "share_of_its_oxygens_on_Hf": 0.84}}, "Si_O_Si_bridges": 44, "oxygens_on_one_Si": 8, "O_O_bonds": 0}, "structure_from_the_learned_potentials": {"cell_angstrom": [10.5, 10.5, 29.0], "elements": "O O O O O O Si O O O O Si O Si O O O O O O Si Si O O O Si O O Si Si O O Si O O O Si Si O O O Si O Si O Si O O O O O Si Si Si O O Si Si O Si O Si O Si O O O Si O O O Si O Hf Hf O O Hf O Hf Hf O O Hf O O Hf O O O O O Hf Hf Hf O O O O O O Hf O Hf O O O Hf O Hf O Hf Hf Hf O O Hf O O O O O O Hf O O O O O O O O Hf O O O Hf Hf O O Hf Hf O O Sm O O O O Sm O O Sm Sm O O O O O O O Sm Sm O P P", "tags": "0111001010010010101010111001010000101100101101000110011100100100110111011222112211222222211111112221222212221112211111212111122211211221212221111111111111111111111111", "positions_angstrom": [[5.513, 0.102, 5.358], [9.45, 0.691, 9.579], [0.055, 6.36, 12.471], [6.439, 7.012, 9.887], [1.048, 9.253, 6.122], [4.401, 6.578, 8.246], [4.37, 3.694, 9.548], [0.268, 1.223, 5.317], [5.999, 2.517, 13.587], [9.171, 1.807, 7.303], [7.974, 6.078, 5.189], [4.767, 2.627, 12.438], [6.774, 4.021, 6.167], [9.333, 6.546, 7.931], [5.496, 9.714, 16.128], [2.059, 8.61, 8.436], [8.964, 0.447, 14.133], [5.366, 3.629, 8.249], [9.151, 6.487, 9.525], [2.837, 3.448, 8.809], [5.141, 7.646, 9.175], [8.251, 4.642, 5.968], [4.274, 5.08, 10.428], [8.069, 6.927, 11.833], [4.126, 4.067, 12.899], [6.03, 10.327, 8.372], [4.247, 4.987, 6.204], [6.672, 0.297, 9.778], [10.263, 1.562, 8.456], [2.454, 8.741, 10.03], [8.074, 7.434, 7.376], [4.642, 2.486, 5.95], [9.298, 1.867, 5.683], [9.106, 3.44, 5.246], [1.328, 0.626, 13.126], [2.879, 0.58, 5.857], [6.652, 2.88, 15.1], [1.313, 6.223, 11.45], [4.71, 0.629, 7.832], [7.489, 8.835, 5.262], [3.501, 8.386, 14.3], [4.408, 0.924, 6.242], [1.437, 7.645, 10.673], [2.296, 0.938, 11.917], [7.22, 0.104, 7.319], [4.144, 5.488, 12.023], [5.75, 8.758, 8.135], [9.016, 5.047, 7.357], [2.831, 7.26, 6.301], [1.923, 2.315, 11.059], [2.36, 10.193, 10.781], [1.318, 0.357, 6.238], [1.547, 7.996, 7.028], [1.572, 3.412, 9.908], [2.667, 6.077, 12.279], [1.209, 4.891, 10.501], [7.268, 7.373, 5.943], [4.265, 6.544, 6.624], [8.377, 8.841, 10.003], [5.257, 3.793, 6.636], [1.049, 0.831, 7.774], [7.968, 7.303, 10.288], [5.643, 7.14, 5.982], [7.098, 10.354, 5.707], [4.97, 2.717, 10.779], [4.042, 8.305, 10.172], [0.276, 7.023, 7.311], [8.2, 10.412, 10.202], [7.132, 1.511, 15.821], [0.247, 2.933, 9.125], [8.124, 0.929, 5.045], [9.222, 7.111, 12.95], [1.946, 1.551, 19.299], [0.481, 1.74, 23.524], [0.482, 6.995, 23.522], [5.734, 2.894, 23.946], [7.189, 7.995, 16.546], [5.649, 3.64, 18.331], [9.235, 8.145, 23.947], [9.232, 9.58, 22.418], [0.43, 0.255, 19.818], [9.144, 9.756, 20.323], [2.226, 8.143, 23.948], [7.481, 6.997, 23.527], [7.481, 0.491, 21.938], [3.981, 0.491, 21.936], [2.232, 4.329, 22.426], [5.732, 8.145, 23.955], [9.232, 5.703, 23.896], [5.664, 4.737, 20.171], [1.086, 8.51, 15.0], [1.912, 6.765, 19.256], [5.791, 8.767, 18.077], [2.474, 8.527, 18.476], [7.652, 0.628, 19.774], [2.835, 3.056, 16.123], [7.485, 3.217, 22.131], [3.982, 5.742, 21.94], [0.485, 5.734, 21.943], [7.384, 10.113, 18.058], [0.483, 3.208, 22.133], [3.981, 6.993, 23.527], [5.729, 0.453, 23.892], [2.23, 9.578, 22.417], [9.479, 8.789, 12.886], [0.482, 8.458, 22.124], [2.234, 5.701, 23.897], [5.733, 4.334, 22.421], [7.057, 7.58, 19.14], [3.835, 0.664, 19.814], [9.522, 1.5, 19.168], [5.731, 9.582, 22.423], [9.235, 4.332, 22.425], [7.728, 5.85, 19.809], [0.615, 9.29, 18.466], [9.159, 4.363, 20.271], [1.537, 2.432, 17.413], [5.739, 10.186, 20.162], [2.23, 2.89, 23.954], [7.102, 2.375, 18.973], [3.982, 3.216, 22.136], [4.074, 4.927, 18.018], [2.265, 4.52, 20.37], [3.757, 5.812, 19.774], [4.442, 2.021, 18.468], [9.23, 0.45, 23.891], [3.982, 8.465, 22.138], [0.481, 0.484, 21.939], [5.431, 3.256, 16.17], [0.482, 4.044, 18.225], [7.48, 5.743, 21.943], [9.402, 9.641, 16.341], [7.591, 10.075, 15.851], [9.232, 2.892, 23.951], [5.73, 5.702, 23.895], [4.346, 7.62, 19.1], [7.482, 1.747, 23.52], [0.446, 5.366, 19.736], [7.481, 8.465, 22.136], [2.23, 0.448, 23.889], [3.981, 1.743, 23.522], [7.747, 5.984, 16.011], [2.364, 9.721, 20.319], [2.29, 6.257, 14.985], [0.539, 0.168, 15.151], [7.283, 4.856, 17.982], [2.896, 7.916, 16.652], [3.798, 1.327, 12.597], [7.804, 3.987, 15.328], [4.218, 1.028, 16.393], [8.179, 0.194, 11.818], [10.371, 2.055, 16.47], [3.804, 4.922, 15.755], [8.975, 3.166, 17.76], [3.995, 9.977, 18.212], [9.51, 6.818, 19.792], [5.228, 6.487, 12.58], [8.533, 6.717, 14.32], [7.182, 9.379, 13.769], [5.671, 6.072, 15.51], [2.161, 0.588, 16.582], [5.554, 7.786, 14.227], [9.124, 8.251, 18.063], [9.294, 6.286, 17.145], [2.387, 7.772, 15.16], [8.476, 9.946, 13.124]]}, "structure_after_r2SCAN": {"cell_angstrom": [10.5, 10.5, 29.0], "elements": "O O O O O O Si O O O O Si O Si O O O O O O Si Si O O O Si O O Si Si O O Si O O O Si Si O O O Si O Si O Si O O O O O Si Si Si O O Si Si O Si O Si O Si O O O Si O O O Si O Hf Hf O O Hf O Hf Hf O O Hf O O Hf O O O O O Hf Hf Hf O O O O O O Hf O Hf O O O Hf O Hf O Hf Hf Hf O O Hf O O O O O O Hf O O O O O O O O Hf O O O Hf Hf O O Hf Hf O O Sm O O O O Sm O O Sm Sm O O O O O O O Sm Sm O P P", "tags": "0111001010010010101010111001010000101100101101000110011100100100110111011222112211222222211111112221222212221112211111212111122211211221212221111111111111111111111111", "positions_angstrom": [[5.513, 0.102, 5.358], [9.466, 0.657, 9.554], [0.083, 6.31, 12.412], [6.448, 6.992, 9.883], [1.048, 9.253, 6.122], [4.401, 6.578, 8.246], [4.358, 3.624, 9.513], [0.268, 1.223, 5.317], [6.005, 2.358, 13.426], [9.171, 1.807, 7.303], [7.974, 6.078, 5.189], [4.743, 2.501, 12.342], [6.774, 4.021, 6.167], [9.333, 6.546, 7.931], [5.511, 9.287, 15.976], [2.059, 8.61, 8.436], [8.885, 0.367, 14.113], [5.366, 3.629, 8.249], [9.154, 6.463, 9.524], [2.837, 3.448, 8.809], [5.156, 7.638, 9.171], [8.251, 4.642, 5.968], [4.297, 4.996, 10.371], [8.083, 6.912, 11.845], [4.09, 3.93, 12.828], [6.03, 10.327, 8.372], [4.247, 4.987, 6.204], [6.684, 0.282, 9.777], [10.263, 1.562, 8.456], [2.474, 8.724, 10.006], [8.074, 7.434, 7.376], [4.642, 2.486, 5.95], [9.298, 1.867, 5.683], [9.106, 3.44, 5.246], [1.263, 0.516, 12.948], [2.879, 0.58, 5.857], [6.629, 2.623, 14.958], [1.342, 6.204, 11.399], [4.71, 0.629, 7.832], [7.489, 8.835, 5.262], [3.394, 7.979, 14.16], [4.408, 0.924, 6.242], [1.458, 7.652, 10.676], [2.273, 0.9, 11.809], [7.22, 0.104, 7.319], [4.16, 5.356, 11.951], [5.75, 8.758, 8.135], [9.016, 5.047, 7.357], [2.831, 7.26, 6.301], [1.936, 2.326, 11.035], [2.382, 10.211, 10.653], [1.318, 0.357, 6.238], [1.547, 7.996, 7.028], [1.569, 3.414, 9.883], [2.718, 6.015, 12.176], [1.205, 4.901, 10.428], [7.268, 7.373, 5.943], [4.265, 6.544, 6.624], [8.381, 8.809, 9.984], [5.257, 3.793, 6.636], [1.049, 0.831, 7.774], [7.975, 7.273, 10.294], [5.643, 7.14, 5.982], [7.098, 10.354, 5.707], [4.94, 2.603, 10.701], [4.058, 8.291, 10.171], [0.276, 7.023, 7.311], [8.216, 10.38, 10.169], [6.924, 1.182, 15.642], [0.234, 2.931, 9.124], [8.124, 0.929, 5.045], [9.264, 7.038, 12.949], [1.946, 1.216, 19.141], [0.464, 1.346, 23.286], [0.465, 6.601, 23.285], [5.717, 2.499, 23.708], [7.25, 7.653, 16.45], [5.574, 3.304, 18.144], [9.218, 7.751, 23.709], [9.216, 9.186, 22.181], [0.425, -0.067, 19.593], [9.146, 9.396, 20.081], [2.21, 7.748, 23.711], [7.464, 6.602, 23.29], [7.464, 0.097, 21.7], [3.964, 0.097, 21.698], [2.215, 3.935, 22.188], [5.715, 7.75, 23.717], [9.215, 5.308, 23.658], [5.61, 4.367, 19.977], [0.969, 8.147, 14.801], [1.88, 6.47, 19.102], [5.785, 8.439, 17.981], [2.464, 8.179, 18.226], [7.658, 0.342, 19.577], [2.811, 2.699, 15.826], [7.468, 2.823, 21.893], [3.965, 5.348, 21.703], [0.468, 5.34, 21.705], [7.384, 9.825, 17.881], [0.466, 2.814, 21.896], [3.964, 6.599, 23.289], [5.712, 0.059, 23.655], [2.214, 9.184, 22.18], [9.504, 8.732, 12.901], [0.465, 8.063, 21.886], [2.218, 5.306, 23.659], [5.716, 3.939, 22.184], [7.026, 7.259, 19.042], [3.808, 0.289, 19.579], [9.492, 1.184, 19.023], [5.714, 9.187, 22.186], [9.218, 3.937, 22.187], [7.724, 5.504, 19.578], [0.649, 9.015, 18.206], [9.147, 3.984, 19.98], [1.61, 2.12, 17.235], [5.723, 9.786, 19.92], [2.213, 2.496, 23.716], [7.036, 2.056, 18.796], [3.965, 2.822, 21.899], [3.948, 4.527, 17.849], [2.225, 4.176, 20.158], [3.708, 5.457, 19.572], [4.378, 1.659, 18.228], [9.214, 0.056, 23.653], [3.966, 8.07, 21.9], [0.464, 0.09, 21.702], [5.404, 3.017, 15.994], [0.614, 3.742, 18.022], [7.464, 5.349, 21.705], [9.381, 9.3, 16.152], [7.582, 9.798, 15.763], [9.215, 2.498, 23.713], [5.713, 5.308, 23.658], [4.323, 7.235, 18.834], [7.465, 1.353, 23.282], [0.425, 5.071, 19.517], [7.464, 8.07, 21.899], [2.213, 0.054, 23.652], [3.964, 1.349, 23.284], [7.722, 5.668, 15.913], [2.351, 9.347, 20.089], [2.025, 5.866, 14.675], [0.546, -0.114, 14.986], [7.093, 4.578, 17.764], [2.741, 7.361, 16.444], [3.766, 1.215, 12.538], [7.842, 3.654, 15.217], [4.272, 0.726, 16.079], [8.234, 0.156, 11.78], [10.422, 1.737, 16.355], [3.706, 4.669, 15.526], [9.005, 2.985, 17.586], [3.977, 9.6, 17.99], [9.473, 6.495, 19.779], [5.316, 6.266, 12.48], [8.622, 6.518, 14.305], [7.167, 9.246, 13.625], [5.721, 5.754, 15.393], [2.19, 0.243, 16.461], [5.578, 7.591, 14.17], [9.129, 7.941, 17.984], [9.208, 5.708, 17.28], [2.229, 7.348, 14.937], [8.464, 9.875, 13.072]]}, "notes_on_the_results": {"known_limit": "Where our DFT code holds a lanthanide's 4f shell in the core, it uses pslibrary's PAW files with an added f projector. That projector was set by agreement with VASP, so a repeat in VASP isn't wholly independent. "}, "run_times": ["melt and quench of 2 cells with the learned potential PET-MAD, 64 runs (166 atoms): 2,978 to 6,451 s each on 4 vCPUs (AMD EPYC, Intel Xeon).", "r²SCAN relaxation in our DFT code, 128 runs (166 atoms): 169 to 1,270 s each on 16 vCPUs (AMD EPYC, Intel Xeon).", "HSE06 single point in our DFT code, 3 runs (166 atoms): 434 to 578 s each on 16 vCPUs (AMD EPYC)."]}